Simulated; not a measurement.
{"formula": "Ta2Ru5GaB2", "space_group": "P4/mbm", "property": "relaxed structure and formation energy", "method": {"name": "r²SCAN", "program": "dft", "known_error": "On alloys and other crystals with few anions or none in our tests, it missed measured formation enthalpies by 0.05 eV per atom and volumes by 1.5% on average. Its competing phases and elements may have used any of our builds. Put on one zero, their energies agreed within 0.13 meV per atom in nine of ten, but about one magnetic run in fifty ended in another state."}, "notes": ["A learned potential took the relaxation's first steps, and DFT finished it. No distortion of lower symmetry was looked for, except any that an order of spins or orbitals brings, so the crystal may be unstable against one.", "The values with spin–orbit coupling rest on a further run, with no atom moved. All the others leave it out.", "The hull is built from a list of measured and predicted phases of these elements, in the same method. Most of those were relaxed by a learned potential and then loosely by DFT, which in a few left the potential's cell as it was.", "In our tests the cohesive energies of 22 transition metals missed by 0.4 eV per atom on average, and a compound carries its elements' errors in proportion.", "The states at the Fermi level are averaged over about 0.1 eV.", "A label such as Ru1 counts that element's sites, in the structure's order.", "Our list of phases has no other structure of this formula, so none was compared."], "structure": {"cell": {"a": 9.223, "c": 2.991}, "sites": [["Ta", "4g", 0.1765, 0.6765, 0], ["Ru", "2c", 0, 0.5, 0.5], ["Ru", "8j", 0.0698, 0.2149, 0.5], ["Ga", "2a", 0, 0, 0], ["B", "4g", 0.3749, 0.8749, 0]], "relaxed_in": "r²SCAN", "before_relaxation": {"source": "a calculated one from the Alexandria database", "space_group": "P4/mbm", "cell": {"a": 9.306, "c": 3.008}, "sites": [["Ta", "4g", 0.1768, 0.6768, 0], ["Ru", "2c", 0, 0.5, 0.5], ["Ru", "8j", 0.0697, 0.2153, 0.5], ["Ga", "2a", 0, 0, 0], ["B", "4g", 0.375, 0.875, 0]]}}, "values": {"formation_energy_eV_per_atom": -0.592, "energy_above_hull_meV_per_atom": 0, "cohesive_energy_eV_per_atom": 6.85, "band_gap_eV": 0.0, "states_at_fermi_level_per_eV_per_atom": 0.35, "unenhanced_sommerfeld_coefficient_mJ_per_K2_per_mol_of_atoms": 0.82, "density_g_per_cm3": 12.51, "volume_Å3_per_atom": 12.72, "magnetic_order": "none", "formation_energy_with_spin_orbit_eV_per_atom": -0.592, "band_gap_with_spin_orbit_eV": 0.0, "states_at_fermi_level_with_spin_orbit_per_eV_per_atom": 0.35, "dimensions_of_bonding": 3, "is_polar": false, "nearest_neighbours_Å": {"Ru–B": 2.16, "Ru–Ga": 2.57, "Ta–B": 2.59}, "neighbours": {"Ta": "3 B (1 at 2.59 and 2 at 2.82 Å), 10 Ru (2 at 2.75, 4 at 2.80 and 4 at 2.90 Å) and 2 Ta at 2.99 Å", "Ru1": "4 B at 2.21 Å, 6 Ru (4 at 2.71 and 2 at 2.99 Å) and 4 Ta at 2.75 Å", "Ru2": "2 B at 2.16 Å (88° apart), 2 Ga at 2.57 Å, 6 Ru at 2.71 to 2.99 Å and 4 Ta (2 at 2.80 and 2 at 2.90 Å)", "Ga": "8 Ru at 2.57 Å [cube]", "B": "6 Ru (4 at 2.16 and 2 at 2.21 Å) and 3 Ta (1 at 2.59 and 2 at 2.82 Å)"}, "shortest_distances_of_other_pairs_Å": {"Ga–Ga": 2.99, "Ta–Ga": 3.4}, "lowest_mixture_of_other_formulas": [{"formula": "Ru2TaGa", "space_group": "Fm-3m", "share_of_atoms": 0.4, "formation_energy_eV_per_atom": -0.656, "structure_is_from": "the Materials Project"}, {"formula": "Ta3Ru5B2", "space_group": "P4/mbm", "share_of_atoms": 0.333, "formation_energy_eV_per_atom": -0.583, "structure_is_from": "the Materials Project"}, {"formula": "RuB", "space_group": "P-6m2", "share_of_atoms": 0.267, "formation_energy_eV_per_atom": -0.356, "structure_is_by_analogy": true}], "energy_above_that_mixture_meV_per_atom": -40}, "notes_on_the_results": {"notes": ["The formation energy is relative to bcc Ta, hcp Ru, α-Ga and α-rhombohedral B.", "The relaxed crystal is itself among the listed phases, one from Alexandria.", "No lower state came from starting with parallel spins."]}, "run_times": {"relaxation_and_ground_state": ["The learned potential PET-MAD, first guess at the structure, which DFT may not use (20 atoms): 17 s on 4 vCPUs (Intel Xeon).", "r²SCAN single point, 4 runs (20 atoms): from 22 s (32 k-points, spin-polarised) to 56 s (126 k-points, spin-polarised, light settings) on 4 vCPUs (Intel Xeon), summing to 2.4 min.", "r²SCAN single point (20 atoms, 352 k-points): 8 s on 16 vCPUs (AMD EPYC).", "r²SCAN relaxation, 2 runs (20 atoms, 5 steps): 8 s (144 k-points) and 12 s (352 k-points) on 16 vCPUs (AMD EPYC).", "r²SCAN single point with band energies (20 atoms, 162 k-points, bands at 114 k-points): 30 s on 16 vCPUs (Intel Xeon).", "r²SCAN single point with density of states (20 atoms, 108 k-points, 864-point k-mesh for the density of states): 9 s on 16 vCPUs (AMD EPYC).", "r²SCAN+SOC single point with density of states (20 atoms, 108 k-points, 864-point k-mesh for the density of states): 82 s on 16 vCPUs (Intel Xeon).", "Together these used 50 vCPU-minutes."]}}